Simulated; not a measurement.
{"material": "amorphous Sb₂₁Ag₁₅Te₅₆Se₈", "nominal_atomic_percent": {"Ag": 15.0, "Sb": 21.0, "Se": 8.0, "Te": 56.0}, "how_its_cells_were_made": "The learned potential PET-MAD-S 1.6 cooled 6 melts of about 100 atoms (starting temperature 1000 to 1100 K) at 7.9 to 9 K/ps, under 1 GPa and with its pressure corrected to DFT's, to 45% of their starting temperature, and then to 300 K in a few ps. VASP, in r²SCAN+rVV10 without spin, then relaxed each glass's atoms and volume at 0 K. The melts were cooled under a load, which was chosen to bring six trial glasses near their measured densities. So fast a quench leaves more disorder than a real glass has, and the composition may really crystallise or unmix.", "cell": "Number 6 of 6. One cell's values scatter about the glass's.", "atoms_in_the_cell": {"Ag": 15, "Sb": 21, "Se": 8, "Te": 56}, "structure": {"method": "A learned potential's quench, last relaxed in r²SCAN+rVV10 by our DFT code.", "cubic_cell_side_angstrom": 14.673, "positions_angstrom": {"Ag": [[0.16, 11.54, 9.21], [8.91, 8.18, 7.32], [6.58, 10.13, 7.77], [6.26, 12.82, 4.07], [2.17, 13.54, 9.47], [2.21, 9.45, 9.63], [4.25, 3.94, 8.72], [2.23, 12.34, 0.83], [9.32, 11.01, 7.27], [12.87, 3.82, 0.96], [13.63, 6.07, 11.6], [14.06, 8.72, 10.79], [10.21, 12.07, 4.71], [7.47, 8.44, 9.92], [9.54, 7.65, 12.59]], "Sb": [[9.48, 0.51, 6.07], [13.44, 5.84, 7.23], [0.73, 1.67, 4.11], [11.71, 1.75, 12.05], [5.21, 1.41, 1.77], [3.43, 8.87, 13.56], [13.29, 11.87, 13.41], [9.88, 4.63, 8.97], [4.28, 7.54, 6.49], [6.85, 13.85, 10.43], [2.06, 4.33, 14.62], [6.31, 12.58, 0.27], [5.37, 14.46, 8.0], [9.25, 2.71, 1.33], [8.05, 6.63, 3.99], [13.29, 1.3, 7.0], [4.64, 4.16, 4.96], [1.71, 8.58, 2.71], [7.3, 6.0, 0.5], [13.66, 11.73, 5.18], [12.36, 10.17, 1.74]], "Se": [[0.46, 3.06, 6.38], [3.15, 1.41, 9.43], [3.89, 10.29, 0.93], [4.64, 13.55, 2.13], [10.41, 6.54, 1.9], [7.21, 4.27, 2.55], [0.34, 10.7, 2.29], [2.98, 5.16, 6.76]], "Te": [[4.01, 11.83, 8.34], [1.12, 6.66, 9.85], [2.83, 4.79, 11.06], [12.8, 7.03, 0.93], [3.68, 1.53, 4.55], [0.84, 4.29, 2.52], [4.79, 1.09, 11.59], [3.57, 5.69, 2.79], [3.15, 13.21, 12.32], [9.25, 3.29, 11.75], [8.52, 12.56, 2.19], [10.62, 13.05, 13.89], [9.11, 9.8, 1.33], [11.63, 1.25, 0.2], [10.39, 14.09, 11.14], [10.26, 1.27, 8.7], [12.95, 8.5, 8.14], [11.16, 4.03, 3.12], [12.1, 8.98, 4.36], [9.94, 5.02, 13.81], [1.16, 7.47, 0.09], [0.61, 14.03, 6.06], [12.25, 8.01, 12.96], [8.78, 9.55, 4.84], [6.84, 6.28, 6.56], [5.84, 7.72, 2.59], [5.34, 11.67, 11.37], [14.22, 14.22, 9.8], [14.43, 14.39, 12.59], [10.74, 5.73, 6.3], [10.06, 7.41, 9.77], [5.99, 5.91, 11.46], [4.75, 8.16, 9.18], [1.68, 10.64, 12.15], [12.16, 1.44, 4.3], [6.8, 8.2, 12.83], [12.22, 12.87, 2.88], [1.15, 2.5, 10.86], [14.27, 3.92, 13.26], [5.74, 4.19, 13.75], [6.69, 2.7, 8.58], [12.64, 4.29, 9.54], [7.54, 2.62, 5.96], [8.09, 0.74, 3.11], [14.15, 7.09, 3.97], [12.54, 11.02, 10.88], [7.41, 13.2, 6.5], [3.19, 11.58, 5.66], [6.85, 0.54, 14.0], [2.69, 1.41, 0.05], [0.74, 9.68, 7.2], [5.68, 10.24, 5.01], [11.71, 12.51, 7.11], [8.37, 11.16, 9.91], [0.68, 14.56, 1.23], [9.08, 10.66, 13.25]]}}, "density": {"method": "The volume that VASP's r²SCAN+rVV10 gave after the learned potential's quench.", "known_error": "It was about 4% under the measured density in 32 chalcogenide glasses and films.", "g_per_cm3": 6.28}, "thermal_conductivity": {"method": "Calculated by the harmonic theory of Allen and Feldman, in r²SCAN+rVV10 without spin, by our plane-wave PAW DFT code. That relaxed the cell's atoms again at its volume, to 0.003 eV/Å, and found its force constants by perturbation theory, at 420 eV and Γ. They were interpolated to 4×4×4 wavevectors. The long-ranged forces of the Born charges are left out in this cell, where the filled and empty levels at that k-point, which may be a defect's, lie within 0.5 eV, and the levels there are smeared by 0.05 eV. A mode's diffusivity sums its couplings to the others by the heat flux, and we gave that sum's delta function a Gaussian's standard deviation of 0.27 meV, which is four spacings of the lower half of the modes. The modes have Bose–Einstein statistics, and the structure is frozen at every temperature. Anharmonicity, the long free paths of sound waves, any electrons' heat and a film's interfaces are left out.", "known_error": "It usually reads low, and it failed its check on changes. For about 35 chalcogenide glasses and films at room temperature, it gave a median of about 0.75 of the measured value, and 0.6 to 1.15 for eight in ten. Most bulk selenides read about 0.7, as did Ge₂Sb₂Te₅, the best-measured film, while one laboratory's films and two Te-rich glasses mostly read high. It followed the changes among bulk Ge–Ga–Se glasses, but among like tellurides it did worse than assuming none. Other temperatures are unchecked, and many such glasses soften or crystallise below 600 K.", "cautions": ["Some of these results are doubtful; see the notes after them."], "at_300_k_w_per_m_k": 0.186, "along_x_y_and_z_at_300_k_w_per_m_k": [0.186, 0.175, 0.198], "by_temperature_w_per_m_k": {"100 K": 0.175, "150 K": 0.182, "200 K": 0.184, "250 K": 0.186, "300 K": 0.186, "400 K": 0.187, "500 K": 0.187, "600 K": 0.188}, "notes_on_the_results": {"cautions": ["In this cell, some interpolated modes away from Γ are imaginary, and are left out.", "In this cell, halving or doubling the Gaussian changes the value at 300 K by 20%.", "In this cell, halving or doubling the Gaussian changes the value at 100 K by 22%.", "It had an imaginary mode of 2.6 cm⁻¹ at Γ, and was pushed along that and relaxed again."]}}, "run_times": ["r²SCAN+rVV10 relaxation, perturbation theory and Allen–Feldman sums in our DFT code (100 atoms): 8,337 s on 16 vCPUs (AMD EPYC)."]}